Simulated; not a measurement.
{"formula": "Fe3Pd4Cu", "space_group": "P4/mmm", "property": "relaxed structure and formation energy", "method": {"name": "r²SCAN", "program": "dft", "known_error": "On magnetic metals in our tests, it missed measured formation enthalpies by 0.08 eV per atom and volumes by 2% on average. Its competing phases and elements may have used any of our builds. Put on one zero, their energies agreed within 0.13 meV per atom in nine of ten, but about one magnetic run in fifty ended in another state."}, "notes": ["A learned potential took the relaxation's first steps, and DFT finished it. No distortion of lower symmetry was looked for, except any that an order of spins or orbitals brings, so the crystal may be unstable against one.", "The hull is built from a list of measured and predicted phases of these elements, in the same method. Most of those were relaxed by a learned potential and then loosely by DFT, which in a few left the potential's cell as it was.", "In our tests the cohesive energies of 22 transition metals missed by 0.4 eV per atom on average, and a compound carries its elements' errors in proportion.", "The states at the Fermi level are averaged over about 0.1 eV.", "A label such as Fe1 counts that element's sites, in the structure's order.", "The formation energy is relative to ferromagnetic bcc Fe, fcc Pd (ferromagnetic in r²SCAN, unlike the real metal; the moments lower that metal by about 10 meV per Pd atom) and fcc Cu.", "Our list of phases has no other structure of this formula, so none was compared.", "r²SCAN puts the magnetic metals Cr, Fe and Co too low in energy beside many of their compounds, so one that has been made can seem unstable, most of all where that element is among its competing phases. In our tests, the formation energies of CoSb, Co₂P, Zr₂Co, HfCo₂, FeGe, FeSi and Cr₃Si lay about 0.1 to 0.2 eV per atom above measured ones, but those of Pt's alloys with Cr or Fe (CrPt₃, FePt, FePt₃ and Fe₃Pt) lay about as far below.", "r²SCAN can give a metal moments that are too large, or that the real one lacks, and can choose the wrong order."], "structure": {"cell": {"a": 2.73, "c": 14.589}, "sites": [["Fe", "1a", 0, 0, 0], ["Fe", "2g", 0, 0, 0.2535], ["Pd", "2h", 0.5, 0.5, 0.1265], ["Pd", "2h", 0.5, 0.5, 0.3772], ["Cu", "1b", 0, 0, 0.5]], "relaxed_in": "r²SCAN", "before_relaxation": {"source": "a calculated one, made by putting other elements into a structure from the Materials Project or the Crystallography Open Database and relaxing it with the learned potential PET-OMat", "space_group": "P4/mmm", "cell": {"a": 2.724, "c": 14.859}, "sites": [["Fe", "1a", 0, 0, 0], ["Fe", "2g", 0, 0, 0.2521], ["Pd", "2h", 0.5, 0.5, 0.126], ["Pd", "2h", 0.5, 0.5, 0.3749], ["Cu", "1b", 0, 0, 0.5]]}}, "values": {"formation_energy_eV_per_atom": -0.123, "energy_above_hull_meV_per_atom": 22, "cohesive_energy_eV_per_atom": 4.41, "band_gap_eV": 0.0, "states_at_fermi_level_per_eV_per_atom": 0.59, "unenhanced_sommerfeld_coefficient_mJ_per_K2_per_mol_of_atoms": 1.4, "density_g_per_cm3": 10.03, "volume_Å3_per_atom": 13.59, "magnetic_order": "ferromagnetic", "kind_of_order_is_decided_in_this_method": true, "net_moment_μB_per_formula_unit": 10.77, "dimensions_of_bonding": 3, "is_polar": false, "nearest_neighbours_Å": {"Pd–Cu": 2.63, "Fe–Pd": 2.64}, "neighbours": {"Fe1": "8 Pd at 2.67 Å and 4 Fe at 2.73 Å [cuboctahedron]", "Fe2": "8 Pd (4 at 2.64 and 4 at 2.68 Å) and 4 Fe at 2.73 Å [cuboctahedron]", "Pd1": "8 Fe (4 at 2.67 and 4 at 2.68 Å) and 4 Pd at 2.73 Å [cuboctahedron]", "Pd2": "4 Cu at 2.63 Å, 4 Fe at 2.64 Å and 4 Pd at 2.73 Å [cuboctahedron]", "Cu": "8 Pd at 2.63 Å and 4 Cu at 2.73 Å [cuboctahedron]"}, "shortest_distances_of_other_pairs_Å": {"Fe–Cu": 3.6}, "lowest_mixture_of_other_formulas": [{"formula": "FePd2Cu", "space_group": "I4/mmm", "share_of_atoms": 0.5, "formation_energy_eV_per_atom": -0.166, "structure_is_by_analogy": true}, {"formula": "FePd2", "space_group": "I4/mmm", "share_of_atoms": 0.3, "formation_energy_eV_per_atom": -0.161, "structure_is_from": "Alexandria"}, {"formula": "Fe3Pd", "space_group": "P4/nmm", "share_of_atoms": 0.2, "formation_energy_eV_per_atom": -0.07, "structure_is_from": "our own calculations"}], "energy_above_that_mixture_meV_per_atom": 22}, "run_times": {"relaxation_and_ground_state": ["r²SCAN single point, 12 runs: from 10 s (8 atoms, 98 k-points, spin-polarised) to 37 s (8 atoms, 784 k-points, spin-polarised) on 4 vCPUs (AMD EPYC), summing to 4.5 min.", "r²SCAN single point, 5 runs (spin-polarised): from 13 s (16 atoms, 200 k-points, light settings) to 63 s (32 atoms, 128 k-points, light settings) on 16 vCPUs (AMD EPYC), summing to 2.5 min.", "r²SCAN relaxation (8 atoms, 392 k-points, spin-polarised, 5 steps): 15 s on 16 vCPUs (AMD EPYC).", "r²SCAN single point (16 atoms, 196 k-points, spin-polarised, light settings): 2.0 min on 4 vCPUs (AMD EPYC).", "r²SCAN single point, 3 runs (16 atoms, spin-polarised): from 20 s to 2.5 min (both of those: 200 k-points, light settings) on 16 vCPUs (AMD EPYC), summing to 3.4 min.", "r²SCAN single point, with its SCF unconverged (16 atoms, 200 k-points, spin-polarised, light settings): 5.7 min on 4 vCPUs (AMD EPYC).", "r²SCAN relaxation, with its SCF unconverged (16 atoms, 200 k-points, spin-polarised, 3 steps): 4.8 min on 16 vCPUs (AMD EPYC).", "r²SCAN relaxation, 3 runs (16 atoms, spin-polarised): from 2.0 min (400 k-points, 5 steps) to 31 min (200 k-points, 10 steps) on 16 vCPUs (AMD EPYC), summing to 37 min.", "r²SCAN single point with band energies (8 atoms, 784 k-points, bands at 213 k-points, spin-polarised): 21 s on 16 vCPUs (AMD EPYC).", "Together these used 14 vCPU-hours."]}}